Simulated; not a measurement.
{"material": "amorphous Ga₅₀Zn₅₀ oxide", "nominal_atomic_percent": {"Ga": 22.22, "O": 55.56, "Zn": 22.22}, "how_its_cells_were_made": "The learned potential PET-MAD-S 1.6 cooled 6 melts of about 99 atoms (starting temperature 2900 to 3300 K) at 64 to 72 K/ps, with its pressure corrected to DFT's, to 45% of their starting temperature, and then to 300 K in a few ps. VASP, in r²SCAN+rVV10 without spin, then relaxed each glass's atoms and volume at 0 K. Springs kept the hot anions from pairing. So fast a quench leaves more disorder than a real glass has, and the composition may really crystallise or unmix.", "cell": "Number 3 of 6. One cell's values scatter about the glass's.", "atoms_in_the_cell": {"Ga": 22, "O": 55, "Zn": 22}, "structure": {"method": "A learned potential's quench, last relaxed in r²SCAN+rVV10 by our DFT code.", "cubic_cell_side_angstrom": 10.594, "positions_angstrom": {"Ga": [[1.47, 9.32, 2.46], [0.59, 8.33, 5.2], [8.4, 4.31, 5.58], [2.68, 6.46, 6.73], [6.41, 6.13, 10.59], [7.83, 7.58, 5.13], [6.88, 0.37, 0.72], [4.12, 0.7, 0.44], [5.64, 7.2, 7.6], [2.23, 6.09, 3.73], [1.58, 4.7, 1.11], [9.36, 9.48, 0.67], [1.95, 9.79, 10.15], [7.46, 5.3, 2.65], [2.4, 9.65, 7.14], [0.72, 4.12, 8.81], [7.71, 8.41, 9.08], [3.83, 4.85, 9.18], [9.83, 6.59, 7.37], [8.9, 9.84, 3.6], [6.45, 8.5, 2.6], [1.04, 3.85, 5.89]], "O": [[4.75, 7.92, 3.19], [0.85, 7.13, 6.56], [5.03, 4.89, 0.03], [1.32, 9.22, 8.55], [3.43, 0.55, 7.39], [7.83, 9.74, 1.9], [5.65, 0.98, 9.95], [0.12, 0.03, 10.57], [1.09, 3.14, 2.09], [7.54, 7.0, 3.3], [3.85, 2.71, 4.12], [2.16, 4.63, 9.97], [6.15, 8.88, 8.14], [9.83, 3.38, 6.15], [5.98, 7.68, 0.87], [6.91, 6.56, 8.89], [4.36, 0.04, 4.73], [1.12, 2.49, 8.02], [8.92, 7.89, 10.46], [10.08, 5.52, 8.82], [8.95, 8.19, 7.67], [7.75, 1.95, 1.23], [6.16, 7.09, 5.85], [10.36, 3.06, 10.22], [10.25, 9.28, 2.33], [7.8, 5.15, 0.82], [6.66, 4.03, 6.01], [2.09, 0.45, 2.43], [0.95, 9.98, 5.98], [7.12, 9.32, 4.36], [8.79, 6.08, 5.91], [1.85, 4.81, 7.25], [5.75, 4.83, 3.17], [1.81, 7.99, 3.83], [4.4, 3.24, 8.5], [2.91, 5.45, 2.15], [5.27, 10.34, 1.7], [4.52, 2.38, 1.32], [7.33, 2.94, 9.07], [4.05, 6.3, 8.07], [3.43, 5.92, 5.1], [9.46, 0.74, 7.55], [9.44, 8.52, 4.83], [2.19, 8.55, 0.97], [0.9, 5.01, 4.39], [8.52, 4.09, 3.62], [7.98, 10.21, 9.89], [3.38, 8.27, 6.46], [6.28, 1.02, 7.11], [3.86, 9.64, 9.95], [9.39, 0.94, 4.09], [0.06, 5.61, 1.51], [1.49, 2.15, 5.3], [2.45, 1.15, 10.3], [6.49, 1.71, 4.02]], "Zn": [[4.17, 8.4, 0.95], [6.31, 0.25, 5.35], [10.22, 9.6, 7.63], [5.71, 2.94, 10.27], [5.61, 3.36, 4.57], [2.08, 2.13, 3.44], [5.18, 6.33, 4.35], [7.73, 1.03, 8.42], [0.94, 1.58, 0.97], [9.58, 6.14, 0.05], [5.09, 10.46, 8.36], [10.32, 4.37, 3.01], [3.96, 8.8, 4.68], [6.11, 2.97, 7.49], [8.49, 3.28, 10.58], [4.34, 4.14, 2.0], [8.14, 2.05, 3.12], [10.45, 1.43, 9.07], [4.84, 1.14, 3.09], [3.34, 1.43, 5.62], [10.26, 1.35, 5.8], [2.87, 2.03, 8.56]]}}, "density": {"method": "The volume that VASP's r²SCAN+rVV10 gave after the learned potential's quench.", "known_error": "It was 4% from the measured density (root mean square) in 45 oxide glasses and dense films.", "g_per_cm3": 5.38}, "thermal_conductivity": {"method": "Calculated by the harmonic theory of Allen and Feldman, in r²SCAN+rVV10 without spin, by our plane-wave PAW DFT code. That relaxed the cell's atoms again at its volume, to 0.003 eV/Å, and found its force constants by perturbation theory, at 500 eV and Γ. They were interpolated to 4×4×4 wavevectors, with the long-ranged forces of the Born charges. A mode's diffusivity sums its couplings to the others by the heat flux, and we gave that sum's delta function a Gaussian's standard deviation of 1 meV, which is four spacings of the lower half of the modes. The modes have Bose–Einstein statistics, and the structure is frozen at every temperature. Anharmonicity, the long free paths of sound waves, any electrons' heat and a film's interfaces are left out.", "known_error": "It usually reads low, and it failed its check on films. For about 55 bulk oxide glasses at room temperature, it gave a median 0.8 of the measured value, and 0.65 to 1.1 for eight in ten. About a quarter of those were measured as diffusivities, which we multiplied by our own heat capacities. For 19 oxide and nitride films the median was 0.8 too, but that range was 0.5 to 1.6, and it predicted the changes between one laboratory's films no better than assuming none. In–Zn and In–Ga–Zn oxides read 0.45 to 0.75, and no oxide of Hf or Zr could be checked. Other temperatures are nearly unchecked, and the cold values can be much lower still, as Si₃N₄'s was at 100 K.", "at_300_k_w_per_m_k": 0.801, "along_x_y_and_z_at_300_k_w_per_m_k": [0.839, 0.712, 0.852], "by_temperature_w_per_m_k": {"100 K": 0.458, "150 K": 0.599, "200 K": 0.692, "250 K": 0.756, "300 K": 0.801, "400 K": 0.855, "500 K": 0.885, "600 K": 0.903}}, "dielectric_response": {"method": "Perturbation theory in r²SCAN+rVV10 by our DFT code, on a shifted 2×2×2 mesh, with the ions' part from the harmonic modes at Γ. One soft mode can dominate that part in a cell.", "known_error": "These weren't themselves checked against measurements. In 356 oxide cells both constants were a median 2% above those of a method in VASP, whose static constant erred by about 25% against measured oxides. That one was 1.6 to 1.8 times too high for five of nine films with much La or Zr, and only 0.4 to 0.6 of the four highest measured constants, those of Nb₂O₅, SrTa₂O₆, LaLuO₃ and a bismuth borate.", "electronic_dielectric_constant": 3.78, "static_dielectric_constant": 11.3, "mean_born_charges_e": {"Ga": 2.91, "O": -2.0, "Zn": 2.09}}, "run_times": ["r²SCAN+rVV10 relaxation, perturbation theory with a field and Allen–Feldman sums in our DFT code (99 atoms): 506 s on 16 vCPUs (AMD EPYC)."]}